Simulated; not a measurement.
{"formula": "Sr3Ti2O7", "space_group": "I4/mmm", "property": "the gap and the moments in a hybrid functional", "method": {"name": "a hybrid functional, starting from the crystal as relaxed in r²SCAN", "program": "dft", "settings": {"hybrid": "B3LYP"}, "run_in": "B3LYP", "as_run": ["The DFT code calculated the crystal as relaxed in r²SCAN, with no atom moved, in B3LYP, which has 20% exact exchange at every range, with parameters fitted to molecules."], "in_general": "Bands and any moments are made self-consistent in the hybrid from the ground state's magnetic order, with atoms held and without spin–orbit coupling. The less a crystal screens, the more exact exchange it needs. In our tests against 125 nonmagnetic solids' measured gaps, HSE06 was mostly nearer where PBE0 gave under 5 eV, which averaged 0.5 too wide. PBE0 was nearer above. Beyond 6.5 eV both fell short. The DFT code gives the levels and the moments, and our own scripts find the band edges among them."}, "notes": ["The DFT code calculated the crystal as relaxed in r²SCAN, with no atom moved, in B3LYP, which has 20% exact exchange at every range, with parameters fitted to molecules."], "values": {"band_gap_by_B3LYP_in_eV": 3.75}, "structure": {"cell": {"a": 3.902, "c": 20.343}, "sites": [["Sr", "2a", 0, 0, 0], ["Sr", "4e", 0, 0, 0.1843], ["Ti", "4e", 0, 0, 0.4024], ["O", "2b", 0, 0, 0.5], ["O", "4e", 0, 0, 0.3064], ["O", "8g", 0, 0.5, 0.0961]], "relaxed_in": "r²SCAN", "starting_structure": "a measured one from the Crystallography Open Database"}, "notes_on_the_results": {"notes": ["Band gap (B3LYP): 3.75 eV, indirect, from the zone-boundary point k = (0.5, 0.5, 0) to Γ. The least direct gap is 4.02 eV, at Γ. r²SCAN's own gap is 2.35 eV, and its least direct gap is 2.62 eV. Here k is in the reciprocal axes of the conventional cell."]}, "run_times": {"this_calculation": ["B3LYP single point with band energies (12 atoms, 64 k-points, bands at 4 k-points): 30 s on 16 vCPUs (Intel Xeon)."]}}